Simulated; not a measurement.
{"formula": "C10H12Cl4MnN2", "space_group": "P-1", "property": "relaxed structure and formation energy", "method": {"name": "r²SCAN+rVV10", "program": "dft", "known_error": "On molecular and organic crystals with hydrogen in our tests, none with a Hubbard U, it put 14 formation energies 0.1 eV per atom below their measured enthalpies, and made volumes 5% too small, on average. Its competing phases and elements may have used any of our builds. Put on one zero, their energies agreed within 0.13 meV per atom in nine of ten, but about one magnetic run in fifty ended in another state."}, "notes": ["The hull is built from a list of measured and predicted phases of these elements, in the same method. Most of those were relaxed by a learned potential and then loosely by DFT, which in a few left the potential's cell as it was.", "In our tests the cohesive energies of 22 transition metals missed by 0.4 eV per atom on average, and a compound carries its elements' errors in proportion.", "The formation energy leaves out zero-point energy, which matters with so much hydrogen, and in our tests those of compounds rich in N–H bonds lay 0.06 to 0.19 eV per atom below their measured enthalpies.", "The cohesive energy is relative to free atoms, and not to free molecules.", "An organic compound can lie far above the hull and still keep, since its bonds change only over high barriers.", "The groups are judged by their atoms' distances, and leave out bonds to metals.", "A label such as N1 counts that element's sites, in the structure's order.", "The formation energy is relative to N₂ molecules, H₂ molecules, antiferromagnetic δ-Mn (lower in r²SCAN+rVV10 than its usual form), graphite and Cl₂ molecules.", "Our list of phases has no other structure of this formula, so none was compared.", "Without a U, the gap in r²SCAN+rVV10 of a compound with moments on an open d shell can be several times too narrow.", "r²SCAN+rVV10 can choose the wrong magnetic order, or give one to a crystal that really has none."], "caution": "Some of these results are doubtful; see the notes after them.", "values": {"formation_energy_eV_per_atom": -0.334, "energy_above_hull_meV_per_atom": 176, "cohesive_energy_eV_per_atom": 4.59, "band_gap_eV": 2.27, "gap_is_direct": true, "least_direct_gap_eV": 2.27, "density_g_per_cm3": 1.65, "volume_Å3_per_atom": 12.35, "magnetic_order": "ferromagnetic", "kind_of_order_is_decided_in_this_method": false, "net_moment_μB_per_formula_unit": 5.0, "covalent_groups_of_non_metals_per_formula_unit": {"C5H6N": 2}, "dimensions_of_bonding": 0, "is_polar": false, "nearest_neighbours_Å": {"N–H": 1.03, "H–C": 1.08, "Mn–Cl": 2.34}, "neighbours": {"N1 and N2": "1 H at 1.03 Å and 2 C at 1.34 Å (C–N–C 123°)", "H1, H2, H3, H4, H5, H6, H7, H8, H11 and H12": "1 C at 1.08 Å", "H9 and H10": "1 N at 1.03 Å, facing 1 Cl at 2.39 to 2.40 Å (N–H···Cl 136 to 138°)", "Mn": "4 Cl (2 at 2.34, 1 at 2.35 and 1 at 2.36 Å) [MnCl₄ tetrahedron, angles 105 to 113°]", "C1, C2, C3, C5, C7 and C8": "1 H at 1.08 Å and 2 C at 1.38 to 1.39 Å (C–C–C 119 to 120°)", "C4, C6, C9 and C10": "1 H at 1.08 Å, 1 N at 1.34 Å and 1 C at 1.38 Å (N–C–C 119 to 120°)", "Cl1, Cl2, Cl3 and Cl4": "1 Mn at 2.34 to 2.36 Å"}, "lowest_mixture_of_other_formulas": [{"formula": "NH4MnCl3", "space_group": "P2_1/c", "share_of_atoms": 0.31, "formation_energy_eV_per_atom": -1.03, "structure_is_from": "Alexandria"}, {"formula": "C", "share_of_atoms": 0.31}, {"formula": "NH4Cl", "space_group": "P-43m", "share_of_atoms": 0.207, "formation_energy_eV_per_atom": -0.706, "structure_is_from": "the Materials Project"}, {"formula": "CH4", "space_group": "I-43m", "share_of_atoms": 0.172, "formation_energy_eV_per_atom": -0.258, "structure_is_from": "the Materials Project"}], "energy_above_that_mixture_meV_per_atom": 176}, "structure": {"cell": {"a": 7.549, "b": 7.941, "c": 12.203, "alpha": 89.22, "beta": 83.46, "gamma": 80.4}, "sites": [["N", "2i", 0.2055, 0.3346, 0.4153], ["N", "2i", 0.2482, 0.7384, 0.9248], ["H", "2i", 0.0254, 0.5807, 0.6593], ["H", "2i", 0.072, 0.8956, 0.3716], ["H", "2i", 0.0935, 0.5484, 0.9216], ["H", "2i", 0.1247, 0.9488, 0.1861], ["H", "2i", 0.1626, 0.2524, 0.1504], ["H", "2i", 0.1627, 0.1456, 0.8504], ["H", "2i", 0.2175, 0.7308, 0.5216], ["H", "2i", 0.263, 0.0935, 0.6368], ["H", "2i", 0.2818, 0.3965, 0.3581], ["H", "2i", 0.3483, 0.6551, 0.9567], ["H", "2i", 0.4036, 0.929, 0.9236], ["H", "2i", 0.4327, 0.2504, 0.4924], ["Mn", "2i", 0.4459, 0.6752, 0.2204], ["C", "2i", 0.0088, 0.1696, 0.5682], ["C", "2i", 0.0174, 0.0385, 0.1555], ["C", "2i", 0.04, 0.2069, 0.1358], ["C", "2i", 0.0279, 0.3436, 0.4076], ["C", "2i", 0.0743, 0.7393, 0.5157], ["C", "2i", 0.0971, 0.6818, 0.9048], ["C", "2i", 0.1421, 0.015, 0.8644], ["C", "2i", 0.1926, 0.1629, 0.5733], ["C", "2i", 0.2756, 0.8991, 0.9052], ["C", "2i", 0.2898, 0.2477, 0.4947], ["Cl", "2i", 0.1614, 0.602, 0.2001], ["Cl", "2i", 0.391, 0.3196, 0.9552], ["Cl", "2i", 0.4069, 0.9463, 0.3014], ["Cl", "2i", 0.4151, 0.5424, 0.6708]], "relaxed_in": "r²SCAN+rVV10", "before_relaxation": {"source": "a measured one from the Crystallography Open Database", "space_group": "P-1", "cell": {"a": 7.624, "b": 8.044, "c": 12.562, "alpha": 88.72, "beta": 83.85, "gamma": 80.07}, "sites": [["N", "2i", 0.2103, 0.3303, 0.4141], ["N", "2i", 0.249, 0.7383, 0.9255], ["H", "2i", 0.0163, 0.6014, 0.6536], ["H", "2i", 0.0569, 0.8791, 0.3835], ["H", "2i", 0.0875, 0.5685, 0.9224], ["H", "2i", 0.1077, 0.9657, 0.1816], ["H", "2i", 0.1444, 0.2443, 0.1448], ["H", "2i", 0.1591, 0.1222, 0.8486], ["H", "2i", 0.1916, 0.7283, 0.5241], ["H", "2i", 0.2487, 0.1091, 0.6276], ["H", "2i", 0.2726, 0.3833, 0.3696], ["H", "2i", 0.3316, 0.6753, 0.955], ["H", "2i", 0.3849, 0.9284, 0.9175], ["H", "2i", 0.4154, 0.2426, 0.4963], ["Mn", "2i", 0.4441, 0.6724, 0.2205], ["C", "2i", 0.0127, 0.1758, 0.5641], ["C", "2i", 0.0144, 0.043, 0.1541], ["C", "2i", 0.0365, 0.2076, 0.1323], ["C", "2i", 0.0358, 0.3398, 0.4049], ["C", "2i", 0.0669, 0.7359, 0.5195], ["C", "2i", 0.0994, 0.6826, 0.9076], ["C", "2i", 0.1427, 0.0094, 0.8639], ["C", "2i", 0.1928, 0.1682, 0.5705], ["C", "2i", 0.2754, 0.8952, 0.9046], ["C", "2i", 0.2907, 0.2472, 0.4932], ["Cl", "2i", 0.161, 0.6009, 0.199], ["Cl", "2i", 0.3947, 0.3181, 0.9508], ["Cl", "2i", 0.4035, 0.9385, 0.3024], ["Cl", "2i", 0.4155, 0.5464, 0.6733]]}}, "measured": ["Measured at 153 K: a = 7.624 Å, b = 8.044 Å, c = 12.562 Å, α = 88.72°, β = 83.85° and γ = 80.07° (Li et al., ACS omega, 2019; COD 4514440). The relaxed volume is 5.0% smaller. In the measured cell, the relaxed fractional coordinates put every atom but H within 0.08 Å of its measured place, and every H within 0.24 Å. A measured place of H is often rough, above all where it was found with X-rays, which hardly see H and put it too near the atom that it is bonded to."], "notes_on_the_results": {"notes": ["DFT reaches this structure both by itself and after a learned potential has taken the relaxation's first steps. No distortion of lower symmetry was looked for, except any that an order of spins or orbitals brings, so the crystal may be unstable against one.", "The lowest orders that were compared lie within 1 meV per magnetic atom of each other, so in this method the crystal would order only below about 10 K, if at all, unless other pairs of spins couple more strongly.", "Its volume ends 5% smaller than in the measured structure from which it began. The calculation leaves out thermal and zero-point expansion.", "The strongest bonds, judged by their lengths, form separate C₅H₆N and MnCl₄ groups, and the shortest contact between those is H–H at 2.30 Å. That joins two of one kind of part, and not parts of different kinds. Between atoms other than H it is N–Cl at 3.20 Å.", "The magnetic order is undecided, since the lowest states are too close to rank with confidence.", "The band gap is direct, at Γ. Both edges of the gap belong to the majority spin."]}, "run_times": {"relaxation_and_ground_state": ["The learned potential PET-OMat, first guess at the structure, which DFT may not use (58 atoms): 32 s on 4 vCPUs (AMD EPYC).", "r²SCAN+rVV10 single point, 23 runs (spin-polarised): from 9 s to 33 s (both of those: 58 atoms, 18 k-points, light settings) on 16 vCPUs, summing to 6.8 min.", "r²SCAN+rVV10 relaxation, 5 runs (58 atoms, spin-polarised): from 19 s (18 k-points, 2 steps) to 61 s (60 k-points, 2 steps) on 16 vCPUs (AMD EPYC), summing to 3.2 min.", "r²SCAN+rVV10 single point with band energies, 2 runs (58 atoms, 60 k-points, spin-polarised): 45 s (bands at 15 k-points) and 74 s (bands at 65 k-points) on 16 vCPUs (AMD EPYC).", "Together these used 3.2 vCPU-hours."]}}